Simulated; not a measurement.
{"formula": "HfZrIr4Zn2", "space_group": "P4/mmm", "property": "plasma frequency and Fermi velocity", "method": {"name": "r²SCAN", "program": "The DFT code and BoltzTraP2 26.3.1", "known_error": "In our tests on 28 metals, its plasma frequencies missed the measured ones by 13% in the median and were mostly too high, most of all in the magnets Fe and FeSn, at 1.7 and 2.6 times the measured."}, "notes": ["BoltzTraP2 interpolated the bands from 990 irreducible k-points. The sums over the Fermi surface are at 300 K, without spin–orbit coupling. The plasma frequency is Drude's, unscreened. All electrons are taken to have one mean free path λ, which isn't calculated. Correlations that make electrons heavier are left out."], "values": {"plasma_frequency_eV": 2.23, "rms_fermi_velocity_1e5_m_per_s": 6.48, "resistivity_times_mean_free_path_1e-16_ohm_m2": 68.5, "lowest_plasma_frequency_eV": 2.21, "highest_plasma_frequency_eV": 2.28, "resistivity_times_mean_free_path_along_best_axis_1e-16_ohm_m2": 65.3, "resistivity_times_mean_free_path_along_worst_axis_1e-16_ohm_m2": 70.2}, "structure": {"cell": {"a": 4.445, "c": 6.285}, "sites": [["Hf", "1a", 0, 0, 0], ["Zr", "1d", 0.5, 0.5, 0.5], ["Ir", "4i", 0, 0.5, 0.2481], ["Zn", "1b", 0, 0, 0.5], ["Zn", "1c", 0.5, 0.5, 0]], "relaxed_in": "r²SCAN", "starting_structure": "a calculated one from the Open Quantum Materials Database"}, "ground_state": {"method": "r²SCAN", "program": "dft", "energy_above_hull_meV_per_atom": 0, "magnetic_order": "none"}, "notes_on_the_results": {"notes": ["The plasma frequency is 2.21 eV in the ab plane and 2.28 along c, with a root mean square of 2.23. On their own k-mesh, these sums have 0.071 states per eV and atom at the Fermi level.", "The resistivity times λ is 70.2 × 10⁻¹⁶ Ω m² in the ab plane and 65.3 along c, with a harmonic mean of 68.5."]}, "run_times": {"this_property": ["r²SCAN single point with band energies, 2 runs (8 atoms, 392 k-points): 13 s (bands at 72 k-points) and 18 s (bands at 168 k-points) on 4 vCPUs (AMD EPYC).", "r²SCAN single point with band energies, 5 runs (8 atoms, 392 k-points): from 11 s (bands at 396 k-points) to 19 s (bands at 990 k-points) on 16 vCPUs (AMD EPYC), summing to 67 s.", "BoltzTraP2, band interpolation and Boltzmann transport, 4 runs (8 atoms, 9 bands): from 8 s (72 irreducible k-points) to 18 s (990 irreducible k-points) on 4 vCPUs (AMD EPYC), summing to 45 s.", "Together these used 23 vCPU-minutes."]}}